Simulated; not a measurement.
{"series": "the passivants of one O vacancy (at O114, a vacancy of O) in a stack of amorphous Al₂O₃ on amorphous SiO₂, by the passivant", "what_changes": "the passivant", "about": "These values are gathered from the members' own records, and the series may have further members that aren't given here. A pair of members is compared in the methods that have both. The methods disagree on it if two put it in opposite orders, each by more than any stated margin, and it's otherwise too close to tell if one is within that margin. Signs are counted likewise. A percentage is null where the mean size is within the margin. Agreement between methods doesn't show that they're right.", "quantities": [{"quantity": "the binding energy against the free atoms or radicals, in eV, with the Fermi level at mid-gap in amorphous Al₂O₃", "methods_and_checks": ["Plane-wave PAW DFT, with waves that fade out about a cutoff of 510 eV and end at 561, the one k-point (¼, ¼, ¼) and 0.01 eV of Gaussian smearing. The meta-GGA r²SCAN and the screened hybrid HSE06 each relaxed all the atoms, at a fixed lattice. The learned potential PET-MAD proposed the forms. Each defect is in its lowest held charge, and a group such as OH is whole unless a note says otherwise. A layer's band edges are calculated apart, in the same functional on a k-mesh, and lined up by the potential at its inner atoms. They are the bulk material's, and lack a thin layer's confinement, though a monolayer's are those of the lone sheet. A crystal's have r²SCAN's shift from spin–orbit coupling, which nothing else has, and a glass's lie in the tails of its bands. Against 10 measured activation energies of H₂'s reaction with dangling bonds and of the H's loss, with zero-point terms, HSE06 was 0.35 eV off on average (16% of their size). That missed our marks, but beat predicting no change between like cases. The others' mean misses were: HISS 0.36 eV (17%), r²SCAN 0.39 eV (18%). At the Si and Ge of a channel, its barriers counted from H₂ in the gas were on average 0.33 eV too low (21%), and its energies to free an H atom 0.48 eV too high (18%). Some of the measured barriers count from H₂ dissolved in the oxide, which could move that first error by 0.1 eV (6%) either way. Those are all in Si, SiGe, SiC or SiO₂, and no other material's, passivant's or step's energy was checked. r²SCAN's anharmonic X–H stretches were on average 2.6% from 12 measured ones, some of them on free surfaces. That failed our check, as it did no better between like cases than predicting no change. Against 10 measured levels of dangling bonds at Si and SiC under SiO₂, HSE06 was 0.58 eV off on average (28% of the gap). That failed our check, as it did no better between like cases than predicting no change. On Si its +1/0 levels were on average 0.31 eV too low (28%), and its 0/−1 levels 0.13 eV too high (12%). On SiC those of a C adatom over a second-layer C, which may not be the measured centre, were 2.01 eV too high (62%). Against 46 measured levels of main-group defects in bulk crystals, placed in the middle of such stacks' channels, HSE06 gave a value for 43, and was 0.13 eV off on average (7% of the gap). That missed our marks, but beat predicting no change between like cases. Against 24 measured levels of transition metals placed likewise, HSE06 was 0.18 eV off on average (13% of the gap). That passed our check. Against 9 measured levels in insulators, which are less surely assigned, HSE06 gave a value for 7, and was 0.54 eV off on average (8% of the insulator's calculated gap), mostly too low. That missed our marks, but beat predicting no change between like cases. Against 36 measured valence offsets at insulators, HSE06 was 0.73 eV off on average (36% of their size), mostly too low. That missed our marks, but beat predicting no change between like cases. HSE06's isotropic hyperfine couplings were a median of 22% from 9 measured ones. That missed our marks, but beat predicting no change between like cases."], "members": [{"member": "F", "note": "At mid-gap HSE06 has the charge +2 when bare, and +1 with the passivant. Bare: In r²SCAN charge +2 lies 0.73 eV lower, by its relaxation alone, once the defect has moved to a site nearby, which isn't counted here. Bare: In HSE06 these atoms have left their sites in the clean stack, by up to 1.6 Å: in charge +2, Si135; in charge +1 and 0, O99. The energies and levels of such a charge include that rearrangement. Bare: In charge −2 the atoms ended in different forms in HSE06 and r²SCAN, so part of their difference is one of structure. Bare: In HSE06's charge +1 and 0 the stack has rebonded well beyond the defect, and an atom over 5 Å away has moved by over 1 Å. Its energy and levels include that rearrangement. With the passivant: In HSE06 these atoms have left their sites in the clean stack, by up to 2.8 Å: in charge 0 and −1, F236 and O99. The energies and levels of such a charge include that rearrangement. With the passivant: In HSE06's charge 0 and −1 the stack has rebonded well beyond the defect, and an atom over 5 Å away has moved by over 1 Å. Its energy and levels include that rearrangement.", "HSE06": 5.16, "HISS": 5.2, "r²SCAN": 5.74}, {"member": "H", "note": "At mid-gap HSE06 has the charge +2 when bare, and +1 with the passivant. In HSE06's charge +3 the passivant has left the vacancy's neighbours, and bonds only to O89. That charge's energies and levels are those of the open vacancy with the passivant beside it. In HSE06's charge +2 the passivant has left the vacancy's neighbours, and bonds only to O181. That charge's energies and levels are those of the open vacancy with the passivant beside it. This site's other passivants may count from the higher form, so their energies needn't compare with these. Bare: In r²SCAN charge +2 lies 0.64 eV lower, by its relaxation alone, once the defect has moved to a site nearby, which isn't counted here. Bare: In HSE06 these atoms have left their sites in the clean stack, by up to 1.6 Å: in charge +2, Si135; in charge +1 and 0, O99. The energies and levels of such a charge include that rearrangement. Bare: In charge −2 the atoms ended in different forms in HSE06 and r²SCAN, so part of their difference is one of structure. Bare: In HSE06's charge +1 and 0 the stack has rebonded well beyond the defect, and an atom over 5 Å away has moved by over 1 Å. Its energy and levels include that rearrangement. With the passivant: In HSE06 these atoms have left their sites in the clean stack, by up to 2.1 Å: in charge +3 and +2, Si135; in charge +1, O99. The energies and levels of such a charge include that rearrangement. With the passivant: In HSE06's charge +3, +2 and +1 the stack has rebonded well beyond the defect, and an atom over 5 Å away has moved by over 1 Å. Its energy and levels include that rearrangement.", "r²SCAN": 3.0}]}, {"quantity": "the energy that passivation takes up, in eV, with atoms exchanged with their elements and the Fermi level at mid-gap in amorphous Al₂O₃", "methods_and_checks": ["Plane-wave PAW DFT, with waves that fade out about a cutoff of 510 eV and end at 561, the one k-point (¼, ¼, ¼) and 0.01 eV of Gaussian smearing. The meta-GGA r²SCAN and the screened hybrid HSE06 each relaxed all the atoms, at a fixed lattice. The learned potential PET-MAD proposed the forms. Each defect is in its lowest held charge, and a group such as OH is whole unless a note says otherwise. A layer's band edges are calculated apart, in the same functional on a k-mesh, and lined up by the potential at its inner atoms. They are the bulk material's, and lack a thin layer's confinement, though a monolayer's are those of the lone sheet. A crystal's have r²SCAN's shift from spin–orbit coupling, which nothing else has, and a glass's lie in the tails of its bands. Against 10 measured activation energies of H₂'s reaction with dangling bonds and of the H's loss, with zero-point terms, HSE06 was 0.35 eV off on average (16% of their size). That missed our marks, but beat predicting no change between like cases. The others' mean misses were: HISS 0.36 eV (17%), r²SCAN 0.39 eV (18%). At the Si and Ge of a channel, its barriers counted from H₂ in the gas were on average 0.33 eV too low (21%), and its energies to free an H atom 0.48 eV too high (18%). Some of the measured barriers count from H₂ dissolved in the oxide, which could move that first error by 0.1 eV (6%) either way. Those are all in Si, SiGe, SiC or SiO₂, and no other material's, passivant's or step's energy was checked. r²SCAN's anharmonic X–H stretches were on average 2.6% from 12 measured ones, some of them on free surfaces. That failed our check, as it did no better between like cases than predicting no change. Against 10 measured levels of dangling bonds at Si and SiC under SiO₂, HSE06 was 0.58 eV off on average (28% of the gap). That failed our check, as it did no better between like cases than predicting no change. On Si its +1/0 levels were on average 0.31 eV too low (28%), and its 0/−1 levels 0.13 eV too high (12%). On SiC those of a C adatom over a second-layer C, which may not be the measured centre, were 2.01 eV too high (62%). Against 46 measured levels of main-group defects in bulk crystals, placed in the middle of such stacks' channels, HSE06 gave a value for 43, and was 0.13 eV off on average (7% of the gap). That missed our marks, but beat predicting no change between like cases. Against 24 measured levels of transition metals placed likewise, HSE06 was 0.18 eV off on average (13% of the gap). That passed our check. Against 9 measured levels in insulators, which are less surely assigned, HSE06 gave a value for 7, and was 0.54 eV off on average (8% of the insulator's calculated gap), mostly too low. That missed our marks, but beat predicting no change between like cases. Against 36 measured valence offsets at insulators, HSE06 was 0.73 eV off on average (36% of their size), mostly too low. That missed our marks, but beat predicting no change between like cases. HSE06's isotropic hyperfine couplings were a median of 22% from 9 measured ones. That missed our marks, but beat predicting no change between like cases."], "members": [{"member": "F", "note": "At mid-gap HSE06 has the charge +2 when bare, and +1 with the passivant. Bare: In r²SCAN charge +2 lies 0.73 eV lower, by its relaxation alone, once the defect has moved to a site nearby, which isn't counted here. Bare: In HSE06 these atoms have left their sites in the clean stack, by up to 1.6 Å: in charge +2, Si135; in charge +1 and 0, O99. The energies and levels of such a charge include that rearrangement. Bare: In charge −2 the atoms ended in different forms in HSE06 and r²SCAN, so part of their difference is one of structure. Bare: In HSE06's charge +1 and 0 the stack has rebonded well beyond the defect, and an atom over 5 Å away has moved by over 1 Å. Its energy and levels include that rearrangement. With the passivant: In HSE06 these atoms have left their sites in the clean stack, by up to 2.8 Å: in charge 0 and −1, F236 and O99. The energies and levels of such a charge include that rearrangement. With the passivant: In HSE06's charge 0 and −1 the stack has rebonded well beyond the defect, and an atom over 5 Å away has moved by over 1 Å. Its energy and levels include that rearrangement.", "HSE06": -4.39, "HISS": -4.55, "r²SCAN": -4.89}, {"member": "H", "note": "At mid-gap HSE06 has the charge +2 when bare, and +1 with the passivant. In HSE06's charge +3 the passivant has left the vacancy's neighbours, and bonds only to O89. That charge's energies and levels are those of the open vacancy with the passivant beside it. In HSE06's charge +2 the passivant has left the vacancy's neighbours, and bonds only to O181. That charge's energies and levels are those of the open vacancy with the passivant beside it. This site's other passivants may count from the higher form, so their energies needn't compare with these. Bare: In r²SCAN charge +2 lies 0.64 eV lower, by its relaxation alone, once the defect has moved to a site nearby, which isn't counted here. Bare: In HSE06 these atoms have left their sites in the clean stack, by up to 1.6 Å: in charge +2, Si135; in charge +1 and 0, O99. The energies and levels of such a charge include that rearrangement. Bare: In charge −2 the atoms ended in different forms in HSE06 and r²SCAN, so part of their difference is one of structure. Bare: In HSE06's charge +1 and 0 the stack has rebonded well beyond the defect, and an atom over 5 Å away has moved by over 1 Å. Its energy and levels include that rearrangement. With the passivant: In HSE06 these atoms have left their sites in the clean stack, by up to 2.1 Å: in charge +3 and +2, Si135; in charge +1, O99. The energies and levels of such a charge include that rearrangement. With the passivant: In HSE06's charge +3, +2 and +1 the stack has rebonded well beyond the defect, and an atom over 5 Å away has moved by over 1 Å. Its energy and levels include that rearrangement."}]}, {"quantity": "the level +1/0 with the passivant, in eV over the valence edge of amorphous Al₂O₃", "methods_and_checks": ["Plane-wave PAW DFT, with waves that fade out about a cutoff of 510 eV and end at 561, the one k-point (¼, ¼, ¼) and 0.01 eV of Gaussian smearing. The meta-GGA r²SCAN and the screened hybrid HSE06 each relaxed all the atoms, at a fixed lattice. The learned potential PET-MAD proposed the forms. Each defect is in its lowest held charge, and a group such as OH is whole unless a note says otherwise. A layer's band edges are calculated apart, in the same functional on a k-mesh, and lined up by the potential at its inner atoms. They are the bulk material's, and lack a thin layer's confinement, though a monolayer's are those of the lone sheet. A crystal's have r²SCAN's shift from spin–orbit coupling, which nothing else has, and a glass's lie in the tails of its bands. Against 10 measured activation energies of H₂'s reaction with dangling bonds and of the H's loss, with zero-point terms, HSE06 was 0.35 eV off on average (16% of their size). That missed our marks, but beat predicting no change between like cases. The others' mean misses were: HISS 0.36 eV (17%), r²SCAN 0.39 eV (18%). At the Si and Ge of a channel, its barriers counted from H₂ in the gas were on average 0.33 eV too low (21%), and its energies to free an H atom 0.48 eV too high (18%). Some of the measured barriers count from H₂ dissolved in the oxide, which could move that first error by 0.1 eV (6%) either way. Those are all in Si, SiGe, SiC or SiO₂, and no other material's, passivant's or step's energy was checked. r²SCAN's anharmonic X–H stretches were on average 2.6% from 12 measured ones, some of them on free surfaces. That failed our check, as it did no better between like cases than predicting no change. Against 10 measured levels of dangling bonds at Si and SiC under SiO₂, HSE06 was 0.58 eV off on average (28% of the gap). That failed our check, as it did no better between like cases than predicting no change. On Si its +1/0 levels were on average 0.31 eV too low (28%), and its 0/−1 levels 0.13 eV too high (12%). On SiC those of a C adatom over a second-layer C, which may not be the measured centre, were 2.01 eV too high (62%). Against 46 measured levels of main-group defects in bulk crystals, placed in the middle of such stacks' channels, HSE06 gave a value for 43, and was 0.13 eV off on average (7% of the gap). That missed our marks, but beat predicting no change between like cases. Against 24 measured levels of transition metals placed likewise, HSE06 was 0.18 eV off on average (13% of the gap). That passed our check. Against 9 measured levels in insulators, which are less surely assigned, HSE06 gave a value for 7, and was 0.54 eV off on average (8% of the insulator's calculated gap), mostly too low. That missed our marks, but beat predicting no change between like cases. Against 36 measured valence offsets at insulators, HSE06 was 0.73 eV off on average (36% of their size), mostly too low. That missed our marks, but beat predicting no change between like cases. HSE06's isotropic hyperfine couplings were a median of 22% from 9 measured ones. That missed our marks, but beat predicting no change between like cases."], "members": [{"member": "F", "note": "In HSE06 these two charges are never the lowest together. Bare: In r²SCAN charge +2 lies 0.73 eV lower, by its relaxation alone, once the defect has moved to a site nearby, which isn't counted here. Bare: In HSE06 these atoms have left their sites in the clean stack, by up to 1.6 Å: in charge +2, Si135; in charge +1 and 0, O99. The energies and levels of such a charge include that rearrangement. Bare: In charge −2 the atoms ended in different forms in HSE06 and r²SCAN, so part of their difference is one of structure. Bare: In HSE06's charge +1 and 0 the stack has rebonded well beyond the defect, and an atom over 5 Å away has moved by over 1 Å. Its energy and levels include that rearrangement. With the passivant: In HSE06 these atoms have left their sites in the clean stack, by up to 2.8 Å: in charge 0 and −1, F236 and O99. The energies and levels of such a charge include that rearrangement. With the passivant: In HSE06's charge 0 and −1 the stack has rebonded well beyond the defect, and an atom over 5 Å away has moved by over 1 Å. Its energy and levels include that rearrangement.", "HSE06": 4.99, "HISS": 5.63, "TASK": 5.23, "r²SCAN": 4.09}, {"member": "H", "note": "In HSE06 these two charges are never the lowest together. In HSE06's charge +3 the passivant has left the vacancy's neighbours, and bonds only to O89. That charge's energies and levels are those of the open vacancy with the passivant beside it. In HSE06's charge +2 the passivant has left the vacancy's neighbours, and bonds only to O181. That charge's energies and levels are those of the open vacancy with the passivant beside it. This site's other passivants may count from the higher form, so their energies needn't compare with these. Bare: In r²SCAN charge +2 lies 0.64 eV lower, by its relaxation alone, once the defect has moved to a site nearby, which isn't counted here. Bare: In HSE06 these atoms have left their sites in the clean stack, by up to 1.6 Å: in charge +2, Si135; in charge +1 and 0, O99. The energies and levels of such a charge include that rearrangement. Bare: In charge −2 the atoms ended in different forms in HSE06 and r²SCAN, so part of their difference is one of structure. Bare: In HSE06's charge +1 and 0 the stack has rebonded well beyond the defect, and an atom over 5 Å away has moved by over 1 Å. Its energy and levels include that rearrangement. With the passivant: In HSE06 these atoms have left their sites in the clean stack, by up to 2.1 Å: in charge +3 and +2, Si135; in charge +1, O99. The energies and levels of such a charge include that rearrangement. With the passivant: In HSE06's charge +3, +2 and +1 the stack has rebonded well beyond the defect, and an atom over 5 Å away has moved by over 1 Å. Its energy and levels include that rearrangement.", "HSE06": 5.33, "HISS": 6.27, "TASK": 4.0, "r²SCAN": 4.29}], "agreement": {"margin": 0.05, "HISS against HSE06": {"on_each_member's_sign": {"agree": 2, "disagree": 0}, "on_each_pair's_order": {"agree": 1, "disagree": 0}, "mean_difference": 0.79, "mean_absolute_difference_as_percent_of_the_mean_size": 15.3, "mean_absolute_difference_in_changes_between_members_as_percent_of_their_mean_size": 88.2}, "TASK against HSE06": {"on_each_member's_sign": {"agree": 2, "disagree": 0}, "on_each_pair's_order": {"agree": 0, "disagree": 1}, "mean_difference": -0.545, "mean_absolute_difference_as_percent_of_the_mean_size": 15.2, "mean_absolute_difference_in_changes_between_members_as_percent_of_their_mean_size": 461.8}, "r²SCAN against HSE06": {"on_each_member's_sign": {"agree": 2, "disagree": 0}, "on_each_pair's_order": {"agree": 1, "disagree": 0}, "mean_difference": -0.97, "mean_absolute_difference_as_percent_of_the_mean_size": 18.8, "mean_absolute_difference_in_changes_between_members_as_percent_of_their_mean_size": 41.2}}}, {"quantity": "the level +1/−1 with the passivant, in eV over the valence edge of amorphous Al₂O₃", "methods_and_checks": ["Plane-wave PAW DFT, with waves that fade out about a cutoff of 510 eV and end at 561, the one k-point (¼, ¼, ¼) and 0.01 eV of Gaussian smearing. The meta-GGA r²SCAN and the screened hybrid HSE06 each relaxed all the atoms, at a fixed lattice. The learned potential PET-MAD proposed the forms. Each defect is in its lowest held charge, and a group such as OH is whole unless a note says otherwise. A layer's band edges are calculated apart, in the same functional on a k-mesh, and lined up by the potential at its inner atoms. They are the bulk material's, and lack a thin layer's confinement, though a monolayer's are those of the lone sheet. A crystal's have r²SCAN's shift from spin–orbit coupling, which nothing else has, and a glass's lie in the tails of its bands. Against 10 measured activation energies of H₂'s reaction with dangling bonds and of the H's loss, with zero-point terms, HSE06 was 0.35 eV off on average (16% of their size). That missed our marks, but beat predicting no change between like cases. The others' mean misses were: HISS 0.36 eV (17%), r²SCAN 0.39 eV (18%). At the Si and Ge of a channel, its barriers counted from H₂ in the gas were on average 0.33 eV too low (21%), and its energies to free an H atom 0.48 eV too high (18%). Some of the measured barriers count from H₂ dissolved in the oxide, which could move that first error by 0.1 eV (6%) either way. Those are all in Si, SiGe, SiC or SiO₂, and no other material's, passivant's or step's energy was checked. r²SCAN's anharmonic X–H stretches were on average 2.6% from 12 measured ones, some of them on free surfaces. That failed our check, as it did no better between like cases than predicting no change. Against 10 measured levels of dangling bonds at Si and SiC under SiO₂, HSE06 was 0.58 eV off on average (28% of the gap). That failed our check, as it did no better between like cases than predicting no change. On Si its +1/0 levels were on average 0.31 eV too low (28%), and its 0/−1 levels 0.13 eV too high (12%). On SiC those of a C adatom over a second-layer C, which may not be the measured centre, were 2.01 eV too high (62%). Against 46 measured levels of main-group defects in bulk crystals, placed in the middle of such stacks' channels, HSE06 gave a value for 43, and was 0.13 eV off on average (7% of the gap). That missed our marks, but beat predicting no change between like cases. Against 24 measured levels of transition metals placed likewise, HSE06 was 0.18 eV off on average (13% of the gap). That passed our check. Against 9 measured levels in insulators, which are less surely assigned, HSE06 gave a value for 7, and was 0.54 eV off on average (8% of the insulator's calculated gap), mostly too low. That missed our marks, but beat predicting no change between like cases. Against 36 measured valence offsets at insulators, HSE06 was 0.73 eV off on average (36% of their size), mostly too low. That missed our marks, but beat predicting no change between like cases. HSE06's isotropic hyperfine couplings were a median of 22% from 9 measured ones. That missed our marks, but beat predicting no change between like cases."], "members": [{"member": "F", "note": "Bare: In r²SCAN charge +2 lies 0.73 eV lower, by its relaxation alone, once the defect has moved to a site nearby, which isn't counted here. Bare: In HSE06 these atoms have left their sites in the clean stack, by up to 1.6 Å: in charge +2, Si135; in charge +1 and 0, O99. The energies and levels of such a charge include that rearrangement. Bare: In charge −2 the atoms ended in different forms in HSE06 and r²SCAN, so part of their difference is one of structure. Bare: In HSE06's charge +1 and 0 the stack has rebonded well beyond the defect, and an atom over 5 Å away has moved by over 1 Å. Its energy and levels include that rearrangement. With the passivant: In HSE06 these atoms have left their sites in the clean stack, by up to 2.8 Å: in charge 0 and −1, F236 and O99. The energies and levels of such a charge include that rearrangement. With the passivant: In HSE06's charge 0 and −1 the stack has rebonded well beyond the defect, and an atom over 5 Å away has moved by over 1 Å. Its energy and levels include that rearrangement.", "HSE06": 3.86, "HISS": 4.53, "TASK": 3.75, "r²SCAN": 3.04}, {"member": "H", "note": "In HSE06's charge +3 the passivant has left the vacancy's neighbours, and bonds only to O89. That charge's energies and levels are those of the open vacancy with the passivant beside it. In HSE06's charge +2 the passivant has left the vacancy's neighbours, and bonds only to O181. That charge's energies and levels are those of the open vacancy with the passivant beside it. This site's other passivants may count from the higher form, so their energies needn't compare with these. Bare: In r²SCAN charge +2 lies 0.64 eV lower, by its relaxation alone, once the defect has moved to a site nearby, which isn't counted here. Bare: In HSE06 these atoms have left their sites in the clean stack, by up to 1.6 Å: in charge +2, Si135; in charge +1 and 0, O99. The energies and levels of such a charge include that rearrangement. Bare: In charge −2 the atoms ended in different forms in HSE06 and r²SCAN, so part of their difference is one of structure. Bare: In HSE06's charge +1 and 0 the stack has rebonded well beyond the defect, and an atom over 5 Å away has moved by over 1 Å. Its energy and levels include that rearrangement. With the passivant: In HSE06 these atoms have left their sites in the clean stack, by up to 2.1 Å: in charge +3 and +2, Si135; in charge +1, O99. The energies and levels of such a charge include that rearrangement. With the passivant: In HSE06's charge +3, +2 and +1 the stack has rebonded well beyond the defect, and an atom over 5 Å away has moved by over 1 Å. Its energy and levels include that rearrangement.", "HSE06": 4.28, "HISS": 5.09, "TASK": 3.44, "r²SCAN": 3.4}], "agreement": {"margin": 0.05, "HISS against HSE06": {"on_each_member's_sign": {"agree": 2, "disagree": 0}, "on_each_pair's_order": {"agree": 1, "disagree": 0}, "mean_difference": 0.74, "mean_absolute_difference_as_percent_of_the_mean_size": 18.2, "mean_absolute_difference_in_changes_between_members_as_percent_of_their_mean_size": 33.3}, "TASK against HSE06": {"on_each_member's_sign": {"agree": 2, "disagree": 0}, "on_each_pair's_order": {"agree": 0, "disagree": 1}, "mean_difference": -0.475, "mean_absolute_difference_as_percent_of_the_mean_size": 11.7, "mean_absolute_difference_in_changes_between_members_as_percent_of_their_mean_size": 173.8}, "r²SCAN against HSE06": {"on_each_member's_sign": {"agree": 2, "disagree": 0}, "on_each_pair's_order": {"agree": 1, "disagree": 0}, "mean_difference": -0.85, "mean_absolute_difference_as_percent_of_the_mean_size": 20.9, "mean_absolute_difference_in_changes_between_members_as_percent_of_their_mean_size": 14.3}}}, {"quantity": "the level 0/−1 with the passivant, in eV over the valence edge of amorphous Al₂O₃", "methods_and_checks": ["Plane-wave PAW DFT, with waves that fade out about a cutoff of 510 eV and end at 561, the one k-point (¼, ¼, ¼) and 0.01 eV of Gaussian smearing. The meta-GGA r²SCAN and the screened hybrid HSE06 each relaxed all the atoms, at a fixed lattice. The learned potential PET-MAD proposed the forms. Each defect is in its lowest held charge, and a group such as OH is whole unless a note says otherwise. A layer's band edges are calculated apart, in the same functional on a k-mesh, and lined up by the potential at its inner atoms. They are the bulk material's, and lack a thin layer's confinement, though a monolayer's are those of the lone sheet. A crystal's have r²SCAN's shift from spin–orbit coupling, which nothing else has, and a glass's lie in the tails of its bands. Against 10 measured activation energies of H₂'s reaction with dangling bonds and of the H's loss, with zero-point terms, HSE06 was 0.35 eV off on average (16% of their size). That missed our marks, but beat predicting no change between like cases. The others' mean misses were: HISS 0.36 eV (17%), r²SCAN 0.39 eV (18%). At the Si and Ge of a channel, its barriers counted from H₂ in the gas were on average 0.33 eV too low (21%), and its energies to free an H atom 0.48 eV too high (18%). Some of the measured barriers count from H₂ dissolved in the oxide, which could move that first error by 0.1 eV (6%) either way. Those are all in Si, SiGe, SiC or SiO₂, and no other material's, passivant's or step's energy was checked. r²SCAN's anharmonic X–H stretches were on average 2.6% from 12 measured ones, some of them on free surfaces. That failed our check, as it did no better between like cases than predicting no change. Against 10 measured levels of dangling bonds at Si and SiC under SiO₂, HSE06 was 0.58 eV off on average (28% of the gap). That failed our check, as it did no better between like cases than predicting no change. On Si its +1/0 levels were on average 0.31 eV too low (28%), and its 0/−1 levels 0.13 eV too high (12%). On SiC those of a C adatom over a second-layer C, which may not be the measured centre, were 2.01 eV too high (62%). Against 46 measured levels of main-group defects in bulk crystals, placed in the middle of such stacks' channels, HSE06 gave a value for 43, and was 0.13 eV off on average (7% of the gap). That missed our marks, but beat predicting no change between like cases. Against 24 measured levels of transition metals placed likewise, HSE06 was 0.18 eV off on average (13% of the gap). That passed our check. Against 9 measured levels in insulators, which are less surely assigned, HSE06 gave a value for 7, and was 0.54 eV off on average (8% of the insulator's calculated gap), mostly too low. That missed our marks, but beat predicting no change between like cases. Against 36 measured valence offsets at insulators, HSE06 was 0.73 eV off on average (36% of their size), mostly too low. That missed our marks, but beat predicting no change between like cases. HSE06's isotropic hyperfine couplings were a median of 22% from 9 measured ones. That missed our marks, but beat predicting no change between like cases."], "members": [{"member": "F", "note": "In HSE06 these two charges are never the lowest together. Bare: In r²SCAN charge +2 lies 0.73 eV lower, by its relaxation alone, once the defect has moved to a site nearby, which isn't counted here. Bare: In HSE06 these atoms have left their sites in the clean stack, by up to 1.6 Å: in charge +2, Si135; in charge +1 and 0, O99. The energies and levels of such a charge include that rearrangement. Bare: In charge −2 the atoms ended in different forms in HSE06 and r²SCAN, so part of their difference is one of structure. Bare: In HSE06's charge +1 and 0 the stack has rebonded well beyond the defect, and an atom over 5 Å away has moved by over 1 Å. Its energy and levels include that rearrangement. With the passivant: In HSE06 these atoms have left their sites in the clean stack, by up to 2.8 Å: in charge 0 and −1, F236 and O99. The energies and levels of such a charge include that rearrangement. With the passivant: In HSE06's charge 0 and −1 the stack has rebonded well beyond the defect, and an atom over 5 Å away has moved by over 1 Å. Its energy and levels include that rearrangement.", "HISS": 3.42, "TASK": 2.28, "r²SCAN": 1.99}, {"member": "H", "note": "In HSE06 these two charges are never the lowest together. In HSE06's charge +3 the passivant has left the vacancy's neighbours, and bonds only to O89. That charge's energies and levels are those of the open vacancy with the passivant beside it. In HSE06's charge +2 the passivant has left the vacancy's neighbours, and bonds only to O181. That charge's energies and levels are those of the open vacancy with the passivant beside it. This site's other passivants may count from the higher form, so their energies needn't compare with these. Bare: In r²SCAN charge +2 lies 0.64 eV lower, by its relaxation alone, once the defect has moved to a site nearby, which isn't counted here. Bare: In HSE06 these atoms have left their sites in the clean stack, by up to 1.6 Å: in charge +2, Si135; in charge +1 and 0, O99. The energies and levels of such a charge include that rearrangement. Bare: In charge −2 the atoms ended in different forms in HSE06 and r²SCAN, so part of their difference is one of structure. Bare: In HSE06's charge +1 and 0 the stack has rebonded well beyond the defect, and an atom over 5 Å away has moved by over 1 Å. Its energy and levels include that rearrangement. With the passivant: In HSE06 these atoms have left their sites in the clean stack, by up to 2.1 Å: in charge +3 and +2, Si135; in charge +1, O99. The energies and levels of such a charge include that rearrangement. With the passivant: In HSE06's charge +3, +2 and +1 the stack has rebonded well beyond the defect, and an atom over 5 Å away has moved by over 1 Å. Its energy and levels include that rearrangement.", "HSE06": 3.22, "HISS": 3.92, "TASK": 2.89, "r²SCAN": 2.52}]}]}